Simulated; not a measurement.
{"material": "P4₂/mnm RuO₂(110) on R-3m Sb(0001)", "family": "joints between two conductors", "design": {"substrate": "Sb", "film": "RuO2", "fit": 1}, "method": "One abrupt interface between two stoichiometric slabs in vacuum, at 0 K, with the film strained to the substrate. Indices are on the axes of each space group's standard setting. Each crystal was relaxed beforehand in r²SCAN+rVV10 in VASP. The learned potential PET-MAD ranked its faces and endings, and with D3 chose the arrangement, and but for magnetic metals and some other magnets set the film's thinning and inner displacements and each slab's far face, which DFT holds as they are. r²SCAN+rVV10 in our DFT code (PAW, 480 eV, dipole correction) relaxed up to 6 Å on each side of the interface, and the same atoms of each slab alone, for up to three pairs of endings. The values are those of the pair with the highest work of separation less the cost of its two cuts, which is the potential's less what the bare slabs gain in DFT.", "check_against_measurements": {"summary": "The works were compared with published values for 30 pairs. The 6 pairs of solid elements, whose values rest on estimated surface energies, were 0.27 J/m² off (root mean square), but the 24 of a metal on a carbide, nitride or boride, mostly measured as liquid drops and then raised by 28% (the median by which the solid metals' calculated surface energies exceed their liquids' measured surface tensions), were 1.3 J/m² too high on average, and their differences hardly beat predicting none (1.15 against 1.26 J/m²). The work functions of 41 faces, nearly all of elements, were 0.31 eV off, and 0.11 eV too low on average. Works between other compounds, and the distance, are unchecked. About a fifth of the library was added after this comparison: most of its magnets, ordered alloys and semimetals, every crystal of over 24 atoms, and those with Pr, Nd or a noble gas.", "properties": {"work of separation": {"bar": "missed, with an error in a change of 1.18 J/m², against a bar of 0.45 and 1.44 for predicting no change", "least_change_taken_as_resolved": "1.45 J/m²"}, "contact potential": {"bar": "missed, with an error in a change of 0.41 eV, against a bar of 0.30 and 0.82 for predicting no change", "least_change_taken_as_resolved": "0.45 eV"}}}, "warnings": ["Nothing tests how far the two crystals would react in time, or whether this interface could be grown. Other faces, endings or oxygen contents can give very different values."], "caution": "Some of these results are doubtful; see the notes after them.", "substrate": {"formula": "Sb", "space_group": "R-3m", "lattice_lengths_A": [4.33, 4.33, 11.337], "face": "(0001)", "cells_in_the_ending": 1, "outer_planes_before_relaxing": "Sb, Sb at 1.5 Å", "bare_work_function_eV": 4.27}, "film": {"formula": "RuO2", "space_group": "P4_2/mnm", "lattice_lengths_A": [4.469, 4.469, 3.11], "face": "(110)", "cells_in_the_ending": 1, "outer_planes_before_relaxing": "O, Ru₂O₂ at 1.2 Å, O at 2.5 Å", "on_the_relaxed_bare_face": "each element's outermost atom lies at a depth of 0.0 Å for O and 1.1 Å for Ru", "note": "The lattice lengths are the unstrained crystal's, and the bare levels the strained film's.", "bare_work_function_eV": 5.47}, "fit": "5 cells of RuO₂(110) on 6 of Sb(0001), with [1-1-2] along [1-210], in 97.4 Å² and 168 atoms; the film is strained by +1.7% and −2.5% in the plane and +0.1% along its normal", "values": {"work_of_separation_J_per_m2": 0.88, "shortest_distance_across_A": 2.01, "contact_potential_eV": 1.21}, "standard_errors": {}, "definitions": {"work_of_separation_J_per_m2": "The energy to part the interface into two relaxed slabs, with the film still strained.", "shortest_distance_across_A": "The shortest distance between an atom of the substrate and one of the film.", "contact_potential_eV": "The film's work function less the substrate's, on the bare faces that join."}, "search": ["the learned potential PET-MAD, with D3's dispersion, relaxed 32 placings, and has a work of separation of 0.98 J/m² for this one", "Sb ends, before relaxing and in one cell of its face, in Sb, Sb at 1.5 Å", "RuO₂ ends, before relaxing and in one cell of its face, in O, Ru₂O₂ at 1.2 Å, O at 2.5 Å"], "other_endings": [], "bonding": "shortest distance across 2.01 Å (O–Sb, the film's atom first); contacts within 1.17 times their covalent radii and 0.7 Å of both atoms' shortest: O–Sb 5.1 per nm² at 2.01–2.14 Å, Ru–Sb 2.1 per nm² at 2.86–3.04 Å", "structure": {"cell_A": [[-8.659, 0.0, 0.0], [2.165, -11.249, 0.0], [0.0, 0.0, 40.32]], "symbols": "Sb Sb Sb Sb Sb Sb Sb Sb Sb Sb Sb Sb Sb Sb Sb Sb Sb Sb Sb Sb Sb Sb Sb Sb Sb Sb Sb Sb Sb Sb Sb Sb Sb Sb Sb Sb Sb Sb Sb Sb Sb Sb Sb Sb Sb Sb Sb Sb O Ru Ru O O O O Ru Ru O O O O Ru Ru O O O O Ru Ru O O O O Ru Ru O O O O Ru Ru O O O O Ru Ru O O O O Ru Ru O O O O Ru Ru O O O O Ru Ru O O O O Ru Ru O O O O Ru Ru O O O O Ru Ru O O O O Ru Ru O O O O Ru Ru O O O O Ru Ru O O O O Ru Ru O O O O Ru Ru O O O O Ru Ru O O O O Ru Ru O O O", "substrate_atoms": 48, "positions_from_the_learned_potential_A": [[-4.33, -7.49, 6.98], [-2.16, -6.24, 8.48], [-4.32, -5.0, 10.8], [-2.16, -3.75, 12.29], [-2.16, -6.25, 14.55], [-4.39, -4.99, 16.07], [-4.25, -7.68, 18.38], [-2.1, -6.38, 19.84], [-6.49, -3.74, 6.98], [-4.33, -2.49, 8.48], [-6.49, -1.25, 10.8], [-4.33, -0.0, 12.29], [-4.33, -2.5, 14.55], [-6.47, -1.26, 16.05], [-6.3, -3.71, 18.12], [-4.43, -2.45, 19.87], [0.0, -7.49, 6.98], [-6.49, -6.24, 8.48], [0.0, -5.0, 10.8], [-6.49, -3.75, 12.29], [-6.49, -6.25, 14.55], [-0.03, -5.04, 16.07], [0.01, -7.5, 18.29], [-6.45, -6.13, 19.74], [-2.16, -3.74, 6.98], [0.0, -2.49, 8.48], [-2.16, -1.25, 10.8], [-0.0, -0.0, 12.29], [0.0, -2.5, 14.55], [-2.12, -1.23, 16.08], [-2.28, -3.84, 18.36], [-0.04, -2.52, 19.59], [-2.16, -11.24, 6.98], [0.0, -9.99, 8.48], [-2.16, -8.75, 10.8], [-0.0, -7.5, 12.29], [0.0, -10.0, 14.55], [-2.18, -8.72, 16.09], [-2.15, -11.21, 18.41], [0.07, -10.02, 20.01], [-6.49, -11.24, 6.98], [-4.33, -9.99, 8.48], [-6.49, -8.75, 10.8], [-4.33, -7.5, 12.29], [-4.33, -10.0, 14.55], [-6.48, -8.75, 16.03], [2.02, -11.23, 18.27], [-4.3, -10.15, 20.01], [-5.25, -2.42, 33.34], [-7.41, -4.68, 32.07], [-4.17, -3.55, 32.25], [-5.49, -4.97, 32.22], [-7.17, -6.63, 32.21], [-5.25, -2.43, 30.96], [-7.41, -4.68, 30.2], [-5.25, -2.43, 29.02], [-6.33, -5.8, 28.99], [1.02, -7.21, 29.0], [-5.02, -4.4, 29.0], [-7.41, -4.68, 27.77], [-5.24, -2.43, 27.07], [-7.41, -4.67, 25.85], [-4.17, -3.54, 25.84], [-5.47, -4.96, 25.85], [-7.18, -6.64, 25.85], [-5.26, -2.43, 24.6], [-7.41, -4.65, 23.92], [-5.2, -2.43, 22.66], [-6.35, -5.79, 22.75], [0.99, -7.2, 22.65], [-5.0, -4.4, 22.68], [-7.32, -4.92, 21.22], [-7.41, -0.17, 33.34], [-0.92, -2.43, 32.07], [-6.33, -1.3, 32.25], [-7.65, -2.72, 32.22], [-0.68, -4.38, 32.21], [-7.41, -0.18, 30.96], [-0.91, -2.43, 30.2], [-7.41, -0.18, 29.02], [0.17, -3.55, 28.99], [-1.14, -4.96, 29.0], [-7.18, -2.15, 29.0], [-0.92, -2.43, 27.77], [-7.41, -0.18, 27.07], [-0.9, -2.43, 25.82], [-6.32, -1.3, 25.82], [-7.63, -2.71, 25.85], [-0.68, -4.4, 25.85], [-7.41, -0.19, 24.58], [-0.85, -2.43, 23.87], [-7.38, -0.15, 22.66], [0.2, -3.56, 22.67], [-1.14, -4.95, 22.68], [-7.14, -2.14, 22.54], [-0.93, -2.47, 21.38], [-3.08, -4.67, 33.34], [-5.25, -6.93, 32.07], [-2.0, -5.8, 32.25], [-3.32, -7.22, 32.22], [-5.01, -8.88, 32.21], [-3.08, -4.68, 30.96], [-5.24, -6.92, 30.2], [-3.08, -4.68, 29.02], [-4.16, -8.05, 28.99], [-5.47, -9.46, 29.0], [-2.85, -6.65, 29.0], [-5.25, -6.93, 27.77], [-3.08, -4.68, 27.07], [-5.25, -6.93, 25.85], [-1.99, -5.8, 25.85], [-3.31, -7.21, 25.85], [-5.02, -8.9, 25.84], [-3.08, -4.67, 24.66], [-5.26, -6.92, 23.92], [-3.07, -4.66, 22.79], [-4.19, -8.03, 22.68], [-5.5, -9.42, 22.63], [-2.89, -6.62, 22.74], [-5.35, -6.81, 21.35], [-0.92, -6.92, 33.34], [-3.08, -9.18, 32.07], [0.16, -8.05, 32.25], [-1.16, -9.47, 32.22], [-2.84, -11.13, 32.21], [-0.92, -6.93, 30.96], [-3.08, -9.17, 30.2], [-0.92, -6.93, 29.02], [-2.0, -10.3, 28.99], [-5.47, -0.46, 29.0], [-0.69, -8.9, 29.0], [-3.08, -9.18, 27.77], [-0.91, -6.93, 27.07], [-3.08, -9.17, 25.83], [0.17, -8.06, 25.83], [-1.14, -9.45, 25.83], [-2.85, -11.15, 25.82], [-0.91, -6.92, 24.63], [-3.12, -9.16, 23.88], [-0.95, -6.91, 22.74], [-2.0, -10.29, 22.69], [-5.44, -0.46, 22.63], [-0.73, -8.86, 22.69], [-3.09, -9.15, 21.38], [1.25, -9.17, 33.34], [-3.08, -0.18, 32.07], [-6.33, -10.3, 32.25], [-1.16, -0.47, 32.22], [-2.84, -2.13, 32.21], [1.25, -9.18, 30.96], [-3.08, -0.18, 30.2], [1.25, -9.18, 29.02], [-2.0, -1.3, 28.99], [-3.31, -2.71, 29.0], [1.48, -11.15, 29.0], [-3.08, -0.18, 27.77], [1.25, -9.18, 27.07], [-3.07, -0.18, 25.83], [-6.33, -10.3, 25.82], [-1.14, -0.46, 25.83], [-2.85, -2.15, 25.82], [1.26, -9.17, 24.6], [-3.05, -0.16, 23.89], [1.21, -9.17, 22.68], [-1.96, -1.28, 22.67], [-3.26, -2.71, 22.71], [1.51, -11.14, 22.61], [-3.02, -0.14, 21.39]], "relaxed_positions_A": [[-4.33, -7.49, 6.98], [-2.16, -6.24, 8.48], [-4.32, -5.0, 10.8], [-2.16, -3.75, 12.29], [-2.16, -6.25, 14.55], [-4.37, -4.96, 16.1], [-4.22, -7.68, 18.45], [-2.03, -6.41, 19.92], [-6.49, -3.74, 6.98], [-4.33, -2.49, 8.48], [-6.49, -1.25, 10.8], [-4.33, 0.0, 12.29], [-4.33, -2.5, 14.55], [-6.48, -1.23, 16.07], [-6.31, -3.71, 18.15], [-4.43, -2.43, 19.9], [0.0, -7.49, 6.98], [-6.49, -6.24, 8.48], [0.0, -5.0, 10.8], [-6.49, -3.75, 12.29], [-6.49, -6.25, 14.55], [-0.03, -5.02, 16.09], [0.04, -7.53, 18.3], [-6.43, -6.13, 19.73], [-2.16, -3.74, 6.98], [0.0, -2.49, 8.48], [-2.16, -1.25, 10.8], [0.0, 0.0, 12.29], [0.0, -2.5, 14.55], [-2.12, -1.22, 16.11], [-2.23, -3.84, 18.46], [-0.01, -2.43, 19.64], [-2.16, -11.24, 6.98], [0.0, -9.99, 8.48], [-2.16, -8.75, 10.8], [0.0, -7.5, 12.29], [0.0, -10.0, 14.55], [-2.17, -8.72, 16.09], [-2.15, -11.2, 18.45], [0.06, -10.03, 20.07], [-6.49, -11.24, 6.98], [-4.33, -9.99, 8.48], [-6.49, -8.75, 10.8], [-4.33, -7.5, 12.29], [-4.33, -10.0, 14.55], [-6.49, -8.73, 16.06], [2.0, -11.17, 18.27], [-4.31, -10.15, 20.07], [-5.25, -2.42, 33.35], [-7.41, -4.68, 32.08], [-4.17, -3.55, 32.25], [-5.49, -4.97, 32.22], [-7.17, -6.64, 32.21], [-5.25, -2.43, 30.96], [-7.41, -4.68, 30.2], [-5.25, -2.43, 29.02], [-6.33, -5.8, 28.99], [1.02, -7.21, 29.01], [-5.02, -4.4, 29.0], [-7.41, -4.68, 27.77], [-5.25, -2.43, 27.07], [-7.41, -4.68, 25.86], [-4.17, -3.54, 25.84], [-5.47, -4.95, 25.85], [-7.19, -6.65, 25.85], [-5.26, -2.44, 24.6], [-7.41, -4.66, 23.95], [-5.2, -2.43, 22.65], [-6.35, -5.8, 22.75], [0.98, -7.21, 22.64], [-5.01, -4.41, 22.67], [-7.29, -4.93, 21.23], [-7.41, -0.17, 33.35], [-0.92, -2.43, 32.08], [-6.33, -1.3, 32.25], [-7.65, -2.72, 32.22], [-0.68, -4.39, 32.21], [-7.42, -0.18, 30.96], [-0.92, -2.43, 30.2], [-7.41, -0.18, 29.02], [0.16, -3.56, 28.99], [-1.15, -4.96, 29.01], [-7.18, -2.15, 29.0], [-0.92, -2.43, 27.77], [-7.41, -0.18, 27.07], [-0.91, -2.43, 25.83], [-6.33, -1.3, 25.82], [-7.63, -2.71, 25.85], [-0.69, -4.4, 25.85], [-7.41, -0.19, 24.59], [-0.85, -2.43, 23.89], [-7.38, -0.16, 22.66], [0.21, -3.57, 22.71], [-1.14, -4.93, 22.71], [-7.15, -2.15, 22.53], [-0.92, -2.48, 21.43], [-3.08, -4.67, 33.35], [-5.25, -6.93, 32.08], [-2.0, -5.8, 32.25], [-3.32, -7.22, 32.22], [-5.01, -8.89, 32.21], [-3.09, -4.68, 30.96], [-5.25, -6.93, 30.2], [-3.08, -4.68, 29.02], [-4.17, -8.05, 28.99], [-5.48, -9.46, 29.01], [-2.86, -6.65, 29.0], [-5.25, -6.93, 27.77], [-3.08, -4.68, 27.07], [-5.25, -6.93, 25.85], [-2.0, -5.81, 25.85], [-3.31, -7.21, 25.85], [-5.03, -8.9, 25.84], [-3.09, -4.68, 24.67], [-5.27, -6.92, 23.94], [-3.08, -4.66, 22.81], [-4.2, -8.04, 22.71], [-5.5, -9.42, 22.63], [-2.9, -6.63, 22.76], [-5.39, -6.81, 21.38], [-0.92, -6.92, 33.35], [-3.08, -9.18, 32.08], [0.16, -8.05, 32.25], [-1.16, -9.47, 32.22], [-2.84, -11.14, 32.21], [-0.92, -6.93, 30.96], [-3.08, -9.18, 30.2], [-0.92, -6.93, 29.02], [-2.0, -10.3, 28.99], [-5.48, -0.46, 29.01], [-0.69, -8.9, 29.0], [-3.08, -9.18, 27.77], [-0.92, -6.93, 27.07], [-3.09, -9.18, 25.84], [0.16, -8.06, 25.83], [-1.15, -9.46, 25.83], [-2.86, -11.15, 25.83], [-0.91, -6.93, 24.63], [-3.13, -9.17, 23.9], [-0.95, -6.91, 22.72], [-2.0, -10.3, 22.71], [-5.44, -0.46, 22.64], [-0.74, -8.87, 22.7], [-3.08, -9.15, 21.42], [1.25, -9.17, 33.35], [-3.08, -0.18, 32.08], [-6.33, -10.3, 32.25], [-1.16, -0.47, 32.22], [-2.84, -2.14, 32.21], [1.24, -9.18, 30.96], [-3.08, -0.18, 30.2], [1.25, -9.18, 29.02], [-2.0, -1.31, 28.99], [-3.31, -2.71, 29.01], [1.47, -11.15, 29.0], [-3.08, -0.18, 27.77], [1.25, -9.18, 27.07], [-3.08, -0.18, 25.84], [-6.33, -10.31, 25.82], [-1.14, -0.46, 25.83], [-2.85, -2.15, 25.82], [1.25, -9.17, 24.61], [-3.05, -0.17, 23.91], [1.21, -9.17, 22.68], [-1.96, -1.28, 22.7], [-3.26, -2.7, 22.73], [1.51, -11.15, 22.62], [-3.03, -0.17, 21.42]], "largest_force_eV_per_A": 0.053}, "notes_on_the_results": {"warnings": ["Sb has few states at its Fermi level, which its faces, strain or doping can therefore move, and it's calculated without spin–orbit coupling."]}, "run_times": ["structure search with the learned potential PET-MAD and D3 (168 atoms): 435 s on 16 vCPUs (AMD EPYC).", "r²SCAN+rVV10 relaxation of a slab in our DFT code, 3 runs (48 to 168 atoms): 51 to 467 s each on 16 vCPUs (AMD EPYC, Intel Xeon).", "r²SCAN+rVV10 single point of a slab in our DFT code, 2 runs (120 to 168 atoms): 128 to 524 s each on 60 vCPUs (Intel Xeon).", "r²SCAN+rVV10 single point of a slab in our DFT code (48 atoms): 116 s on 16 vCPUs (Intel Xeon)."]}